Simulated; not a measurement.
{"material": "amorphous Hf₅₀Zr₂₉Y₂₁ oxide", "nominal_atomic_percent": {"Hf": 17.27, "O": 65.46, "Y": 7.25, "Zr": 10.02}, "how_its_cells_were_made": "The learned potential PET-MAD-S 1.6 cooled 6 melts of about 100 atoms (starting temperature 4300 to 4400 K) at 95 to 290 K/ps, with its pressure corrected to DFT's, to 45% of their starting temperature, and then to 300 K in a few ps. VASP, in r²SCAN+rVV10 without spin, then relaxed each glass's atoms and volume at 0 K. Springs kept the hot anions from pairing. So fast a quench leaves more disorder than a real glass has, and the composition may really crystallise or unmix.", "cell": "Number 3 of 6. One cell's values scatter about the glass's.", "atoms_in_the_cell": {"Hf": 17, "O": 66, "Y": 8, "Zr": 10}, "structure": {"method": "A learned potential's quench, last relaxed in r²SCAN+rVV10 by our DFT code.", "cubic_cell_side_angstrom": 10.803, "positions_angstrom": {"Hf": [[10.68, 5.38, 6.29], [8.43, 8.58, 5.85], [2.56, 7.41, 8.55], [3.23, 6.16, 5.22], [1.03, 1.64, 6.23], [0.64, 8.75, 0.29], [8.6, 5.75, 8.65], [3.26, 7.39, 1.37], [5.36, 9.87, 0.93], [2.4, 4.18, 8.04], [10.62, 10.27, 8.33], [9.75, 10.08, 3.29], [4.93, 9.98, 5.14], [5.62, 6.85, 9.47], [2.34, 10.35, 2.6], [1.39, 1.84, 0.31], [8.91, 0.89, 0.67]], "O": [[2.94, 7.74, 6.48], [6.57, 5.56, 2.43], [4.55, 3.05, 3.8], [4.48, 0.14, 6.84], [9.24, 6.69, 6.94], [7.84, 7.94, 2.22], [6.15, 8.47, 5.41], [7.81, 6.26, 10.53], [9.91, 8.75, 9.7], [6.3, 3.23, 6.36], [5.36, 3.46, 1.44], [10.24, 4.96, 9.35], [5.57, 9.31, 2.98], [7.87, 6.92, 4.64], [1.85, 7.08, 10.65], [7.97, 3.77, 9.69], [3.43, 5.29, 1.18], [10.15, 2.36, 0.11], [10.18, 9.08, 6.79], [1.09, 6.45, 5.11], [9.6, 4.87, 4.54], [7.81, 2.86, 4.11], [8.71, 4.16, 7.23], [3.36, 4.52, 6.31], [5.09, 0.74, 1.89], [7.6, 2.32, 1.34], [1.58, 9.21, 9.16], [0.88, 1.09, 9.21], [5.19, 7.63, 0.6], [2.59, 1.62, 4.91], [1.55, 8.36, 2.22], [3.31, 1.81, 10.47], [3.61, 5.68, 9.08], [10.02, 8.34, 4.31], [4.35, 8.17, 8.76], [1.34, 5.95, 7.72], [2.69, 4.86, 3.71], [7.34, 10.2, 0.34], [5.74, 4.82, 10.21], [7.05, 1.63, 8.21], [0.77, 3.47, 1.96], [0.57, 3.57, 7.09], [9.55, 1.19, 2.62], [9.91, 1.19, 6.96], [6.62, 5.71, 7.92], [7.56, 10.0, 7.1], [4.03, 7.01, 3.21], [2.47, 1.52, 2.14], [9.62, 9.72, 1.3], [3.16, 9.62, 4.3], [0.74, 10.53, 3.93], [9.18, 4.69, 1.77], [2.57, 2.16, 7.46], [5.32, 5.69, 4.75], [3.39, 9.46, 1.02], [4.44, 3.26, 8.58], [5.15, 10.6, 9.78], [8.37, 10.33, 4.68], [0.31, 2.69, 4.5], [1.87, 3.82, 10.09], [5.87, 0.91, 4.7], [9.02, 0.43, 9.44], [10.19, 7.15, 0.98], [7.11, 8.32, 9.32], [1.05, 10.7, 0.86], [1.45, 10.58, 6.91]], "Y": [[0.39, 5.15, 0.42], [1.21, 8.85, 5.44], [7.78, 1.27, 6.05], [9.45, 6.62, 3.08], [9.78, 2.69, 8.71], [3.16, 0.27, 8.67], [7.4, 4.87, 5.45], [4.34, 2.32, 6.05]], "Zr": [[2.1, 2.95, 3.49], [9.63, 3.19, 3.15], [6.98, 10.49, 8.95], [7.28, 4.39, 0.79], [6.22, 7.49, 3.5], [8.38, 8.22, 0.26], [3.98, 3.77, 10.59], [6.4, 3.59, 8.36], [6.08, 2.0, 2.92], [4.65, 4.88, 2.86]]}}, "density": {"method": "The volume that VASP's r²SCAN+rVV10 gave after the learned potential's quench.", "known_error": "It was 4% from the measured density (root mean square) in 45 oxide glasses and dense films.", "g_per_cm3": 7.53}, "thermal_conductivity": {"method": "Calculated by the harmonic theory of Allen and Feldman, in r²SCAN+rVV10 without spin, by our plane-wave PAW DFT code. That relaxed the cell's atoms again at its volume, to 0.003 eV/Å, and found its force constants by perturbation theory, at 500 eV and Γ. They were interpolated to 4×4×4 wavevectors, with the long-ranged forces of the Born charges. A mode's diffusivity sums its couplings to the others by the heat flux, and we gave that sum's delta function a Gaussian's standard deviation of 1.1 meV, which is four spacings of the lower half of the modes. The modes have Bose–Einstein statistics, and the structure is frozen at every temperature. Anharmonicity, the long free paths of sound waves, any electrons' heat and a film's interfaces are left out.", "known_error": "It usually reads low, and it failed its check on films. For about 55 bulk oxide glasses at room temperature, it gave a median 0.8 of the measured value, and 0.65 to 1.1 for eight in ten. About a quarter of those were measured as diffusivities, which we multiplied by our own heat capacities. For 19 oxide and nitride films the median was 0.8 too, but that range was 0.5 to 1.6, and it predicted the changes between one laboratory's films no better than assuming none. In–Zn and In–Ga–Zn oxides read 0.45 to 0.75, and no oxide of Hf or Zr could be checked. Other temperatures are nearly unchecked, and the cold values can be much lower still, as Si₃N₄'s was at 100 K.", "at_300_k_w_per_m_k": 0.875, "along_x_y_and_z_at_300_k_w_per_m_k": [0.859, 0.876, 0.89], "by_temperature_w_per_m_k": {"100 K": 0.417, "150 K": 0.592, "200 K": 0.721, "250 K": 0.812, "300 K": 0.875, "400 K": 0.953, "500 K": 0.995, "600 K": 1.02}}, "dielectric_response": {"method": "Perturbation theory in r²SCAN+rVV10 by our DFT code, on a shifted 2×2×2 mesh, with the ions' part from the harmonic modes at Γ. One soft mode can dominate that part in a cell.", "known_error": "These weren't themselves checked against measurements. In 356 oxide cells both constants were a median 2% above those of a method in VASP, whose static constant erred by about 25% against measured oxides. That one was 1.6 to 1.8 times too high for five of nine films with much La or Zr, and only 0.4 to 0.6 of the four highest measured constants, those of Nb₂O₅, SrTa₂O₆, LaLuO₃ and a bismuth borate.", "electronic_dielectric_constant": 4.44, "static_dielectric_constant": 20.7, "mean_born_charges_e": {"Hf": 4.94, "O": -2.5, "Y": 3.96, "Zr": 4.95}}, "notes_on_the_results": {"remarks": ["1 of the 6 melts showed Bragg peaks at first, and ended amorphous only when cooled again, faster."]}, "run_times": ["r²SCAN+rVV10 relaxation, perturbation theory with a field and Allen–Feldman sums in our DFT code (101 atoms): 773 s on 16 vCPUs (AMD EPYC)."]}